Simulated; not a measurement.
{"series": "elimination from an adsorbed fragment, as the crystal changes (reaction: SiH₃* → SiH* + H₂(g); face: (001)-2×1; cover of the other sites: H; site: the two atoms of one dimer)", "what_changes": "the crystal", "about": "These values are gathered from the members' own records, and the series may have further members that aren't given here. A pair of members is compared in the methods that have both. The methods disagree on it if two put it in opposite orders, each by more than any stated margin, and it's otherwise too close to tell if one is within that margin. Signs are counted likewise. A percentage is null where the mean size is within the margin. Agreement between methods doesn't show that they're right.", "quantities": [{"quantity": "the barrier from the lowest earlier minimum on the surface to the saddle, in eV", "methods_and_checks": ["Plane-wave PAW DFT on slabs in the DFT code, with no zero-point terms. A learned potential proposed the structures, r²SCAN+rVV10 converged them, and any other method is a single point on those. This sort of step hasn't been checked against measurements. Where 17 of our saddles' energies from the gas were set against experiments, mostly for small molecules on silicon and metals, r²SCAN+rVV10 was off by 0.38 eV on average (70% of their mean size), and too low in 16. On the same structures the error was 0.30 eV (55%) in rev-vdW-DF2, 0.28 eV (51%) in RPBE. RPBE has no dispersion term, so can put a state that dispersion binds, as it does a large adsorbed molecule, far too high. The methods' agreement is therefore also counted without it. A value “on a cluster” is a hybrid's on the slab, corrected to the named method on a cluster that is cut from it, and so isn't independent of that hybrid's."], "members": [{"member": "Ge, at the two atoms of one dimer (Ge–SiH₃ and Ge–H)", "r²SCAN+rVV10": 2.15, "CCSD(T) on a cluster": 2.33, "HSE06-D3(BJ)": 2.18, "rev-vdW-DF2": 2.04, "RPBE": 2.11, "ωB97M-V": 2.27}, {"member": "Si, at the two atoms of one dimer (Si–SiH₃ and Si–H)", "r²SCAN+rVV10": 2.15, "CCSD(T) on a cluster": 2.29, "HSE06-D3(BJ)": 2.16, "rev-vdW-DF2": 2.02, "RPBE": 2.1, "ωB97M-V": 2.22}], "agreement": {"margin": 0.03, "all methods but CCSD(T) on a cluster and RPBE": {"on_each_member's_sign": {"agree": 2, "disagree": 0}, "on_each_pair's_order": {"agree": 0, "disagree": 0, "too_close_to_tell": 1}}, "all methods": {"on_each_member's_sign": {"agree": 2, "disagree": 0}, "on_each_pair's_order": {"agree": 0, "disagree": 0, "too_close_to_tell": 1}}, "HSE06-D3(BJ) against r²SCAN+rVV10": {"on_each_member's_sign": {"agree": 2, "disagree": 0}, "on_each_pair's_order": {"agree": 0, "disagree": 0, "too_close_to_tell": 1}, "mean_difference": 0.02, "mean_absolute_difference_as_percent_of_the_mean_size": 0.9, "mean_absolute_difference_in_changes_between_members_as_percent_of_their_mean_size": null}, "rev-vdW-DF2 against r²SCAN+rVV10": {"on_each_member's_sign": {"agree": 2, "disagree": 0}, "on_each_pair's_order": {"agree": 0, "disagree": 0, "too_close_to_tell": 1}, "mean_difference": -0.12, "mean_absolute_difference_as_percent_of_the_mean_size": 5.6, "mean_absolute_difference_in_changes_between_members_as_percent_of_their_mean_size": null}, "ωB97M-V against r²SCAN+rVV10": {"on_each_member's_sign": {"agree": 2, "disagree": 0}, "on_each_pair's_order": {"agree": 0, "disagree": 0, "too_close_to_tell": 1}, "mean_difference": 0.095, "mean_absolute_difference_as_percent_of_the_mean_size": 4.4, "mean_absolute_difference_in_changes_between_members_as_percent_of_their_mean_size": null}, "CCSD(T) on a cluster against r²SCAN+rVV10": {"on_each_member's_sign": {"agree": 2, "disagree": 0}, "on_each_pair's_order": {"agree": 0, "disagree": 0, "too_close_to_tell": 1}, "mean_difference": 0.16, "mean_absolute_difference_as_percent_of_the_mean_size": 7.4, "mean_absolute_difference_in_changes_between_members_as_percent_of_their_mean_size": null}, "RPBE against r²SCAN+rVV10": {"on_each_member's_sign": {"agree": 2, "disagree": 0}, "on_each_pair's_order": {"agree": 0, "disagree": 0, "too_close_to_tell": 1}, "mean_difference": -0.045, "mean_absolute_difference_as_percent_of_the_mean_size": 2.1, "mean_absolute_difference_in_changes_between_members_as_percent_of_their_mean_size": null}}}, {"quantity": "the largest rise on the whole way from the reactants to the products, any desorption included, in eV", "methods_and_checks": ["Plane-wave PAW DFT on slabs in the DFT code, with no zero-point terms. A learned potential proposed the structures, r²SCAN+rVV10 converged them, and any other method is a single point on those. This sort of step hasn't been checked against measurements. Where 17 of our saddles' energies from the gas were set against experiments, mostly for small molecules on silicon and metals, r²SCAN+rVV10 was off by 0.38 eV on average (70% of their mean size), and too low in 16. On the same structures the error was 0.30 eV (55%) in rev-vdW-DF2, 0.28 eV (51%) in RPBE. RPBE has no dispersion term, so can put a state that dispersion binds, as it does a large adsorbed molecule, far too high. The methods' agreement is therefore also counted without it. A value “on a cluster” is a hybrid's on the slab, corrected to the named method on a cluster that is cut from it, and so isn't independent of that hybrid's."], "members": [{"member": "Ge, at the two atoms of one dimer (Ge–SiH₃ and Ge–H)", "r²SCAN+rVV10": 2.15, "CCSD(T) on a cluster": 2.33, "HSE06-D3(BJ)": 2.18, "rev-vdW-DF2": 2.04, "RPBE": 2.11, "ωB97M-V": 2.27}, {"member": "Si, at the two atoms of one dimer (Si–SiH₃ and Si–H)", "r²SCAN+rVV10": 2.15, "CCSD(T) on a cluster": 2.29, "HSE06-D3(BJ)": 2.16, "rev-vdW-DF2": 2.02, "RPBE": 2.1, "ωB97M-V": 2.22}], "agreement": {"margin": 0.03, "all methods but CCSD(T) on a cluster and RPBE": {"on_each_member's_sign": {"agree": 2, "disagree": 0}, "on_each_pair's_order": {"agree": 0, "disagree": 0, "too_close_to_tell": 1}}, "all methods": {"on_each_member's_sign": {"agree": 2, "disagree": 0}, "on_each_pair's_order": {"agree": 0, "disagree": 0, "too_close_to_tell": 1}}, "HSE06-D3(BJ) against r²SCAN+rVV10": {"on_each_member's_sign": {"agree": 2, "disagree": 0}, "on_each_pair's_order": {"agree": 0, "disagree": 0, "too_close_to_tell": 1}, "mean_difference": 0.02, "mean_absolute_difference_as_percent_of_the_mean_size": 0.9, "mean_absolute_difference_in_changes_between_members_as_percent_of_their_mean_size": null}, "rev-vdW-DF2 against r²SCAN+rVV10": {"on_each_member's_sign": {"agree": 2, "disagree": 0}, "on_each_pair's_order": {"agree": 0, "disagree": 0, "too_close_to_tell": 1}, "mean_difference": -0.12, "mean_absolute_difference_as_percent_of_the_mean_size": 5.6, "mean_absolute_difference_in_changes_between_members_as_percent_of_their_mean_size": null}, "ωB97M-V against r²SCAN+rVV10": {"on_each_member's_sign": {"agree": 2, "disagree": 0}, "on_each_pair's_order": {"agree": 0, "disagree": 0, "too_close_to_tell": 1}, "mean_difference": 0.095, "mean_absolute_difference_as_percent_of_the_mean_size": 4.4, "mean_absolute_difference_in_changes_between_members_as_percent_of_their_mean_size": null}, "CCSD(T) on a cluster against r²SCAN+rVV10": {"on_each_member's_sign": {"agree": 2, "disagree": 0}, "on_each_pair's_order": {"agree": 0, "disagree": 0, "too_close_to_tell": 1}, "mean_difference": 0.16, "mean_absolute_difference_as_percent_of_the_mean_size": 7.4, "mean_absolute_difference_in_changes_between_members_as_percent_of_their_mean_size": null}, "RPBE against r²SCAN+rVV10": {"on_each_member's_sign": {"agree": 2, "disagree": 0}, "on_each_pair's_order": {"agree": 0, "disagree": 0, "too_close_to_tell": 1}, "mean_difference": -0.045, "mean_absolute_difference_as_percent_of_the_mean_size": 2.1, "mean_absolute_difference_in_changes_between_members_as_percent_of_their_mean_size": null}}}, {"quantity": "the reaction energy, in eV", "methods_and_checks": ["Plane-wave PAW DFT on slabs in the DFT code, with no zero-point terms. A learned potential proposed the structures, r²SCAN+rVV10 converged them, and any other method is a single point on those. This sort of step hasn't been checked against measurements. Where 17 of our saddles' energies from the gas were set against experiments, mostly for small molecules on silicon and metals, r²SCAN+rVV10 was off by 0.38 eV on average (70% of their mean size), and too low in 16. On the same structures the error was 0.30 eV (55%) in rev-vdW-DF2, 0.28 eV (51%) in RPBE. RPBE has no dispersion term, so can put a state that dispersion binds, as it does a large adsorbed molecule, far too high. The methods' agreement is therefore also counted without it. A value “on a cluster” is a hybrid's on the slab, corrected to the named method on a cluster that is cut from it, and so isn't independent of that hybrid's."], "members": [{"member": "Ge, at the two atoms of one dimer (Ge–SiH₃ and Ge–H)", "r²SCAN+rVV10": 2.01, "CCSD(T) on a cluster": 2.09, "HSE06-D3(BJ)": 2.02, "rev-vdW-DF2": 1.75, "RPBE": 1.73, "ωB97M-V": 2.1}, {"member": "Si, at the two atoms of one dimer (Si–SiH₃ and Si–H)", "r²SCAN+rVV10": 2.08, "CCSD(T) on a cluster": 2.18, "HSE06-D3(BJ)": 2.08, "rev-vdW-DF2": 1.89, "RPBE": 1.84, "ωB97M-V": 2.12}], "agreement": {"margin": 0.03, "all methods but CCSD(T) on a cluster and RPBE": {"on_each_member's_sign": {"agree": 2, "disagree": 0}, "on_each_pair's_order": {"agree": 0, "disagree": 0, "too_close_to_tell": 1}}, "all methods": {"on_each_member's_sign": {"agree": 2, "disagree": 0}, "on_each_pair's_order": {"agree": 0, "disagree": 0, "too_close_to_tell": 1}}, "HSE06-D3(BJ) against r²SCAN+rVV10": {"on_each_member's_sign": {"agree": 2, "disagree": 0}, "on_each_pair's_order": {"agree": 1, "disagree": 0}, "mean_difference": 0.005, "mean_absolute_difference_as_percent_of_the_mean_size": 0.2, "mean_absolute_difference_in_changes_between_members_as_percent_of_their_mean_size": 14.3}, "rev-vdW-DF2 against r²SCAN+rVV10": {"on_each_member's_sign": {"agree": 2, "disagree": 0}, "on_each_pair's_order": {"agree": 1, "disagree": 0}, "mean_difference": -0.225, "mean_absolute_difference_as_percent_of_the_mean_size": 11.0, "mean_absolute_difference_in_changes_between_members_as_percent_of_their_mean_size": 100.0}, "ωB97M-V against r²SCAN+rVV10": {"on_each_member's_sign": {"agree": 2, "disagree": 0}, "on_each_pair's_order": {"agree": 0, "disagree": 0, "too_close_to_tell": 1}, "mean_difference": 0.065, "mean_absolute_difference_as_percent_of_the_mean_size": 3.2, "mean_absolute_difference_in_changes_between_members_as_percent_of_their_mean_size": 71.4}, "CCSD(T) on a cluster against r²SCAN+rVV10": {"on_each_member's_sign": {"agree": 2, "disagree": 0}, "on_each_pair's_order": {"agree": 1, "disagree": 0}, "mean_difference": 0.09, "mean_absolute_difference_as_percent_of_the_mean_size": 4.4, "mean_absolute_difference_in_changes_between_members_as_percent_of_their_mean_size": 28.6}, "RPBE against r²SCAN+rVV10": {"on_each_member's_sign": {"agree": 2, "disagree": 0}, "on_each_pair's_order": {"agree": 1, "disagree": 0}, "mean_difference": -0.26, "mean_absolute_difference_as_percent_of_the_mean_size": 12.7, "mean_absolute_difference_in_changes_between_members_as_percent_of_their_mean_size": 57.1}}}]}